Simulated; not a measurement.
{"formula": "Tl3Bi3NpS8", "space_group": "R-3m", "property": "refractive index and optical absorption", "method": {"name": "r²SCAN+rVV10 by independent particles, moved to HSE06's gap, without excitons, local fields, phonons or spin–orbit coupling", "program": "dft", "known_error": "We have no test on magnets, and in our tests on 54 other crystals with direct gaps over 1.2 eV, it missed the refractive index measured below the gap by 3% on average."}, "notes": ["Spin–orbit coupling, which is left out, splits a partly filled f shell, and may change the gap and this spectrum markedly.", "The onsets share the error of HSE06's gap. We have no test on such magnets, and in our tests on four magnetic dioxides of actinides HSE06 missed the measured gap by 0.3 eV on average.", "The remaining notes are on the crystal's structure and ground state.", "A partly filled 5f shell has several states in r²SCAN, and a calculation can end in one that is up to 0.1 eV per atom above the lowest, with another gap and another ranking of the magnetic orders.", "The ground state's moments on neptunium are the spins alone, without the orbital moments that spin–orbit coupling brings. The real moments on neptunium, and their order, may be quite different, or they may vanish.", "r²SCAN puts the filled 5f levels of neptunium too high and the empty ones too low, so the real gap may be much wider than r²SCAN's.", "The ground state's band edges weren't searched for again with spin–orbit coupling, so its gap with that may be too wide. The ground state's two gaps alone don't show whether spin–orbit coupling has inverted the bands.", "With spin–orbit coupling a gap in r²SCAN+rVV10 is usually too narrow, unless the bands are inverted, so it needn't be nearer the real one than the gap without.", "r²SCAN+rVV10 can choose the wrong magnetic order, or give one to a crystal that really has none."], "caution": "Some of these results are doubtful; see the notes after them.", "values": {"refractive_index_at_long_wavelengths": 3.13, "electronic_permittivity": 9.8, "refractive_index_at_589_nm": 3.71, "refractive_index_at_589_nm_by_polarisation": {"across c": 3.72, "along c": 3.69}, "birefringence_at_long_wavelengths": 0.036, "birefringence_at_589_nm": 0.031, "abbe_number": null, "onset_of_direct_absorption_at_1_per_μm_eV": 1.7, "onset_above_band_gap_eV": 0.49, "onset_of_direct_absorption_at_10_per_μm_eV": 2.49, "direct_absorption_at_589_nm_per_μm": 3.6, "efficiency_of_an_ideal_solar_cell_0.5_μm_thick_by_direct_absorption_percent": 20.2}, "structure": {"cell": {"a": 8.119, "c": 22.254}, "sites": [["Tl", "9d", 0.5, 0, 0.5], ["Bi", "9e", 0.5, 0, 0], ["Np", "3a", 0, 0, 0], ["S", "6c", 0, 0, 0.2625], ["S", "18h", 0.1601, 0.8399, 0.0679]], "relaxed_in": "r²SCAN+rVV10", "starting_structure": "a calculated one from the Alexandria database"}, "ground_state": {"method": "r²SCAN+rVV10", "program": "dft", "energy_above_hull_meV_per_atom": 10, "magnetic_order": "antiferromagnetic", "kind_of_order_is_decided_in_this_method": false}, "notes_on_the_results": {"notes": ["Every transition is moved up by 0.32 eV, which makes the least direct gap 1.21 eV, as in HSE06. That is also its band gap.", "The transition across r²SCAN+rVV10's least direct gap is weak: its Kane energy 2|p|²/m is 0.26 eV, as a mean over polarisations (0.00 across c and 0.77 along c). The first transition at that point whose mean Kane energy is 1 eV or more lies 0.37 eV higher.", "Direct absorption that is under 1 per μm, but can still matter in a thick piece, begins at the least direct gap of 1.21 eV.", "Some polarisation reaches 1 per μm at 1.67 eV, and at 1.83 eV all of them do, a spread of 0.16 eV. By axis, it is first reached at 1.67 eV across c and 1.83 eV along c.", "Up to 8 eV, the mean ε₂, smoothed by 0.1 eV, has a peak of 22 at 3.9 eV.", "Light of 589 nm lies above the direct gap, so the index there is the real part of a complex one, which we haven't tested and which can change fast with the wavelength. The mean index rises by 0.4634 from 656 to 486 nm, for an Abbe number of 5.9, which doesn't count, since the crystal absorbs at or near those wavelengths.", "Sunlight (AM1.5G) offers 39.6 mA/cm² above the band gap of 1.21 eV, of which a film 500 nm thick on a mirror, with no reflection at its front, absorbs 24.4. With only the radiative loss of a perfect absorber with that gap, a film's efficiency would be 20.2%.", "In a magnet one shift for all transitions is crude, and those within an ion's own shell, which colour many such crystals, are missing. With Tl, Bi and Np, spin–orbit coupling could lower the edge by anything from almost nothing to about 1.2 eV, and no value from this spectrum is corrected for that. If p, d or f levels of Tl, Bi and Np form a band edge, spin–orbit coupling mixes them, which can brighten a weak or forbidden transition, though not one that parity forbids, and can shrink the spread between polarisations. r²SCAN+rVV10 misplaces the f levels of Np, so the transitions from or to them are unreliable.", "The remaining notes are on the crystal's structure and ground state.", "Its orders lie further apart than couplings of spins could put them, mostly by their fillings of the 5f orbitals, so the order is in doubt."]}, "run_times": {"this_property": ["HSE06 single point with band energies, 2 runs (30 atoms, 16 k-points, bands at 4 k-points, spin-polarised): 5.0 to 8.4 min each on 32 vCPUs.", "PBEsol+U single point, 2 runs (30 atoms, 4 k-points, spin-polarised): 15 to 29 s each on 4 vCPUs (AMD EPYC).", "PBEsol+U search for the lowest filling of the orbitals (30 atoms, 4 k-points, spin-polarised, light settings): 2.3 min on 4 vCPUs (AMD EPYC).", "r²SCAN+rVV10 single point with independent-particle optics, 2 runs (30 atoms, 50 k-points, spin-polarised): 52 s (1 k-point for the optics, 70 empty bands) and 20 min (174 empty bands, k·p interpolation between the k-points) on 16 vCPUs (AMD EPYC).", "Together these used 13 vCPU-hours."]}}